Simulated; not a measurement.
{"formula": "Ca(ClO2)2", "space_group": "Ccce", "property": "relaxed structure and formation energy", "method": {"name": "r²SCAN+rVV10", "program": "dft", "known_error": "On layered crystals in our tests, it missed measured formation enthalpies by 0.08 eV per atom and volumes by 1.9% on average. Its competing phases and elements may have used one too. Put on one zero, their energies agreed within 0.13 meV per atom in nine of ten, but about one magnetic run in fifty ended in another state."}, "notes": ["A learned potential took the relaxation's first steps, and DFT finished it. No distortion of lower symmetry was looked for, except any that an order of spins or orbitals brings, so the crystal may be unstable against one.", "The hull is built from a list of measured and predicted phases of these elements, in the same method. Most of those were relaxed by a learned potential and then loosely by DFT, which in a few left the potential's cell as it was.", "The formation energy is relative to fcc Ca, Cl₂ molecules and O₂ molecules.", "Our list of phases has no other structure of this formula, so none was compared.", "The gap in r²SCAN+rVV10 is typically 20 to 30% too narrow, by our tests."], "structure": {"origin_choice": 2, "cell": {"a": 5.709, "b": 12.113, "c": 5.67}, "sites": [["Ca", "4a", 0, 0.25, 0.25], ["Cl", "8f", 0, 0.5758, 0.25], ["O", "16i", 0.1619, 0.1498, 0.5909]], "relaxed_in": "r²SCAN+rVV10", "before_relaxation": {"source": "a measured one from the Crystallography Open Database", "space_group": "Ccce", "origin_choice": 2, "cell": {"a": 5.743, "b": 12.6, "c": 5.74}, "sites": [["Ca", "4a", 0, 0.25, 0.25], ["Cl", "8f", 0, 0.5823, 0.25], ["O", "16i", 0.1663, 0.1495, 0.5865]]}}, "values": {"formation_energy_eV_per_atom": -1.01, "energy_above_hull_meV_per_atom": 232, "cohesive_energy_eV_per_atom": 3.33, "band_gap_eV": 2.84, "gap_is_direct": false, "least_direct_gap_eV": 2.94, "density_g_per_cm3": 2.96, "volume_Å3_per_atom": 14.0, "magnetic_order": "none", "dimensions_of_bonding": 2, "is_polar": false, "nearest_neighbours_Å": {"Cl–O": 1.57, "Ca–O": 2.45}, "neighbours": {"Ca": "8 O (4 at 2.45 and 4 at 2.46 Å) [CaO₈ square antiprism]", "Cl": "2 O at 1.57 Å (110° apart)", "O": "1 Cl at 1.57 Å and 2 Ca at 2.45 and 2.46 Å"}, "lowest_mixture_of_other_formulas": [{"formula": "O2", "space_group": "C2/m", "share_of_atoms": 0.571, "formation_energy_eV_per_atom": -0.068, "structure_is_from": "the Materials Project"}, {"formula": "CaCl2", "space_group": "Pbca", "share_of_atoms": 0.429, "formation_energy_eV_per_atom": -2.808, "structure_is_by_analogy": true}], "energy_above_that_mixture_meV_per_atom": 232}, "measured": ["Measured at an unlisted temperature: a = 5.743 Å, b = 12.600 Å and c = 5.740 Å (Smolentsev and Naumov, Acta Crystallographica E, 2005; COD 2207379). The relaxed volume is 5.6% smaller. In the measured cell, the relaxed fractional coordinates put every atom within 0.09 Å of its measured place.", "Measured on Ca(ClO2)2 (phase not stated): density 2.71 g/cm³ (298 K).", "Measured on Ca(ClO2)2 (phase not stated): density 2.65 g/cm³ (293 K).", "Measured on Ca(ClO2)2 (phase not stated): formation enthalpy -162.1 kcal/mol (298 K).", "Measured: volume 14.84 Å³/atom (293 K, diffraction)."], "notes_on_the_results": {"notes": ["Its volume ends 6% smaller than in the measured structure from which it began. The calculation leaves out thermal and zero-point expansion.", "Through its 8 O, Ca shares edges with 4 Ca. That count leaves out Cl.", "The strongest bonds, judged by their lengths, form layers, and the shortest contact between those is Cl–Cl at 3.38 Å.", "The CaCl₂ in the mixture lies 10 meV per atom below a measured form, which is in space group Pnnm (COD 1011280).", "No moments survive from a start with parallel spins.", "The band gap is indirect, from a point near k = (0, 0, 0.22) to the zone-boundary point k = (0, 1, 0). The least direct gap lies at the zone-boundary point k = (0, 1, 0). Here k is in the reciprocal axes of the conventional cell."]}, "run_times": {"relaxation_and_ground_state": ["r²SCAN+rVV10 single point (14 atoms, 48 k-points, spin-polarised): 12 s on 4 vCPUs (AMD EPYC).", "r²SCAN+rVV10 relaxation (14 atoms, 48 k-points, 8 steps): 21 s on 4 vCPUs (AMD EPYC).", "r²SCAN+rVV10 relaxation (14 atoms, 200 k-points, 2 steps): 7 s on 16 vCPUs (AMD EPYC).", "r²SCAN+rVV10 single point with band energies (14 atoms, 48 k-points, bands at 59 k-points): 6 s on 16 vCPUs (AMD EPYC).", "r²SCAN+rVV10 single point with band energies (14 atoms, 48 k-points, bands at 15 k-points): 11 s on 4 vCPUs (AMD EPYC).", "Together these used 6.4 vCPU-minutes."]}}